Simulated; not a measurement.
{"formula": "CuSbS3", "space_group": "R-3", "property": "self-trapping of a carrier as a small polaron", "of": {"carrier": "hole"}, "method": {"name": "r²SCAN+rVV10 supercell at one k-point, searched from several distortions in PBEsol, with the carrier's self-interaction avoided by taking its energy from an orbital of the distorted, neutral cell and its forces from a run with a twentieth of it, and corrected for the cell's size", "program": "VASP 6.6.1, with our DFT code for the permittivities, and pydefect 0.10.1 for the correction", "known_error": "In 34 cases in oxides and halides, of which only three were free holes, it agreed with measurement on whether a carrier traps itself."}, "notes": ["The values leave out spin–orbit coupling.", "The remaining notes are on the crystal's structure and ground state.", "r²SCAN+rVV10 puts Cu's and Ag's filled d levels too high, so such a compound's gap is typically 0.6 to 1.1 eV too narrow, and can close."], "caution": "Some of these results are doubtful; see the notes after them.", "structure": {"cell": {"a": 6.282, "c": 18.16}, "sites": [["Cu", "6c", 0, 0, 0.0752], ["Sb", "6c", 0, 0, 0.3345], ["S", "18f", 0.0033, 0.3522, 0.9168]], "relaxed_in": "r²SCAN+rVV10", "starting_structure": "a calculated one from the Alexandria database"}, "values": {"trapping_energy_eV": null}, "ground_state": {"method": "r²SCAN+rVV10", "program": "our DFT code", "energy_above_hull_meV_per_atom": 38, "magnetic_order": "none"}, "notes_on_the_results": {"notes": ["The supercell has 60 atoms, and its images lie 11.3 Å apart. In that cell, at one mean-value k-point, away from Γ, VASP relaxed four starting distortions with PBEsol. In r²SCAN+rVV10, at that k-point, the undistorted cell's highest filled orbital is 52% on Cu and 44% on S, counting only what lies within spheres about the atoms. The hole's level is the energy of the highest filled orbital of the distorted, neutral cell.", "Self-trapping energy: not settled, since from one starting structure its level reached the other band edge, which a semilocal gap puts too near, and the method can't follow it there.", "No starting structure that finished left the hole localised."]}, "run_times": {"this_property": ["Our DFT code, r²SCAN single point, 2 runs (10 atoms): 8 s (4×4×4 k-mesh) and 12 s (200 k-points) on 4 vCPUs (AMD EPYC).", "Our DFT code, r²SCAN single point with band energies (10 atoms, 100 k-points, bands at 112 k-points): 9 s on 16 vCPUs (AMD EPYC).", "Our DFT code, r²SCAN single point with band energies (10 atoms, 100 k-points, bands at 13 k-points): 15 s on 4 vCPUs (AMD EPYC).", "Our DFT code, r²SCAN DFPT permittivity and Born charges with their ground state (10 atoms, 50 k-points): 2.4 min on 16 vCPUs (AMD EPYC).", "Our DFT code, r²SCAN DFPT Γ-point phonons with their ground state (10 atoms, 50 k-points): 8.3 min on 16 vCPUs (AMD EPYC)."]}}